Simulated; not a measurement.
{"material": "amorphous Ni₅₁Ta₄₉", "family": "amorphous metals", "design": {"base": "Ni", "second": "Ta", "second_percent": 49, "third": null, "third_percent": 0, "fourth": null, "fourth_percent": 0}, "nominal_atomic_percent": {"Ni": 51.0, "Ta": 49.0}, "method": "One cell of this glass, which learned potentials quenched from the melt and DFT then relaxed. One cell's values scatter about the glass's. So fast a quench leaves more disorder than a real glass has, and the composition may really crystallise or unmix. VASP then calculated the cells in r²SCAN at one k-point, without spin. A cell counts as relaxed if no force is over 0.15 eV/Å. For the moduli, our DFT code relaxed the atoms of this cell further, to a tolerance of 0.01 eV/Å, in r²SCAN at one k-point, at VASP's volume and with spin treated as in VASP. No atom moved by more than 0.05 Å. Our DFT code then relaxed the atoms again under each of six strains, at ±1%. A cell gives no moduli if an atom then moves by over 0.15 Å. One k-point is coarse for a metal, so a finer mesh could move the moduli either way. The moduli are Voigt's averages, an upper bound. Neighbours are counted within the mean of their solid-angle shells, and their means are over the atoms. The mean bond length averages each kind of bond's median. The formation energy is from the elements' crystals and molecules, whose runs had their own cutoff and k-meshes, with no correction.", "check_against_measurements": {"summary": "Against measurements on amorphous metals, this method's mean error, and its root-mean-square error in a change, were: density 3% high and 9% (31 cases); Young's modulus 9% low and 17% (58 cases, and 2 with no value). Over amorphous materials of all sorts, they were 1% high and 2% for 50 bond lengths, and 1% high and 13% for 53 coordination numbers. No formation energy or thermal conductivity was compared. Magnetisations were compared almost only for alloys rich in Fe, Co and Ni. The spins start parallel, so a dilute alloy can keep a moment here and really be no ferromagnet, as Co₄₅Y₅₅ did, with 0.12 T. Moduli for which DFT relaxed the atoms under strain, as here, weren't compared with measurements. In those that were, a learned potential proposed how the atoms shift, which relaxes them less fully, and so gives stiffer values. So this record's method is probably further below measured moduli, on average, than that comparison shows.", "properties": {"density": {"bar": "missed, with an error in a change of 9%, against a bar of 5.5% and 80% for predicting no change", "least_change_taken_as_resolved": "10%"}, "Young's modulus": {"bar": "unchecked", "least_change_taken_as_resolved": "22%"}}}, "atoms_in_the_cell": {"Ni": 52, "Ta": 50}, "density_g_per_cm3": 13.771, "youngs_modulus_gpa": 107.023, "mean_coordination": 12.373, "mean_bond_length_angstrom": 2.738, "formation_energy_ev_per_atom": -0.102, "bulk_modulus_gpa": 215.722, "shear_modulus_gpa": 37.755, "failures": [], "structure_from_the_learned_potential": {"cubic_cell_side_angstrom": 11.364, "positions_angstrom": {"Ni": [[7.856, 7.91, 7.441], [5.499, 3.618, 2.919], [2.867, 1.105, 0.817], [0.441, 3.655, 9.339], [0.499, 8.484, 7.833], [2.16, 1.671, 3.688], [4.473, 8.951, 5.153], [4.432, 2.894, 9.3], [10.302, 5.507, 9.35], [3.631, 5.402, 3.362], [2.422, 8.853, 6.572], [1.645, 4.526, 5.048], [1.15, 11.044, 9.146], [2.131, 10.833, 2.447], [0.084, 2.895, 4.038], [6.704, 4.952, 1.234], [2.756, 11.183, 7.582], [6.626, 2.787, 7.969], [10.519, 11.155, 1.874], [8.746, 0.381, 8.71], [7.972, 0.317, 4.879], [0.32, 9.011, 2.348], [2.154, 8.971, 4.072], [0.93, 1.512, 10.598], [2.155, 1.997, 8.605], [5.132, 9.712, 10.113], [8.025, 0.069, 1.181], [4.148, 7.542, 10.634], [1.406, 6.724, 3.853], [6.731, 1.41, 2.768], [6.709, 0.281, 7.222], [6.571, 6.846, 11.069], [8.832, 7.776, 9.817], [3.976, 5.325, 9.651], [5.182, 8.236, 1.257], [5.753, 5.155, 4.869], [3.522, 10.021, 0.533], [3.553, 7.056, 7.934], [5.532, 0.023, 0.681], [10.498, 3.106, 11.248], [4.185, 9.701, 2.914], [0.167, 5.2, 0.173], [1.069, 6.382, 6.509], [9.233, 3.347, 4.846], [5.817, 7.157, 6.269], [0.578, 10.723, 6.635], [10.505, 1.282, 5.605], [3.183, 3.241, 2.078], [7.003, 9.396, 0.205], [7.902, 5.774, 8.914], [2.282, 6.222, 11.332], [5.495, 0.203, 4.955]], "Ta": [[9.286, 1.46, 3.154], [10.098, 4.033, 2.184], [5.254, 4.69, 7.256], [7.609, 7.482, 1.925], [3.382, 6.607, 5.529], [11.003, 1.377, 8.252], [6.352, 4.302, 10.137], [1.375, 6.12, 9.013], [0.954, 10.422, 0.211], [6.687, 1.221, 9.982], [0.659, 1.909, 1.697], [9.475, 10.159, 6.475], [3.071, 11.017, 5.141], [5.083, 2.579, 0.599], [0.081, 7.608, 10.906], [10.038, 6.939, 7.415], [2.614, 4.2, 7.49], [5.874, 7.239, 8.803], [8.943, 3.289, 9.323], [3.826, 3.37, 4.892], [8.012, 4.981, 6.541], [11.283, 8.347, 5.129], [10.323, 6.928, 2.419], [5.432, 7.262, 3.569], [6.826, 9.545, 5.773], [10.425, 9.779, 9.248], [10.941, 3.938, 6.979], [9.773, 0.743, 10.954], [8.904, 5.63, 0.05], [8.579, 1.972, 6.83], [6.583, 10.09, 2.84], [4.335, 0.945, 2.846], [4.65, 9.665, 7.647], [2.558, 8.015, 1.697], [4.417, 5.575, 0.983], [9.445, 9.244, 0.552], [8.368, 7.386, 4.83], [2.459, 3.549, 10.845], [7.93, 2.764, 0.797], [6.511, 2.579, 5.117], [2.439, 8.912, 9.555], [0.32, 11.1, 4.096], [1.424, 4.899, 2.247], [1.547, 1.89, 6.075], [9.245, 9.669, 3.536], [3.638, 0.443, 9.967], [10.558, 5.502, 4.773], [4.464, 1.641, 7.148], [7.796, 4.901, 3.447], [7.404, 9.778, 9.023]]}}, "structure_relaxed_by_dft": {"cubic_cell_side_angstrom": 11.342, "positions_angstrom": {"Ni": [[7.848, 7.911, 7.433], [5.479, 3.603, 2.923], [2.791, 1.136, 0.815], [0.406, 3.632, 9.339], [0.567, 8.447, 7.841], [2.172, 1.673, 3.697], [4.49, 8.942, 5.152], [4.428, 2.913, 9.275], [10.219, 5.473, 9.329], [3.612, 5.373, 3.355], [2.423, 8.87, 6.541], [1.664, 4.496, 4.972], [1.159, 10.937, 9.089], [2.12, 10.834, 2.455], [0.129, 2.865, 4.008], [6.634, 5.003, 1.223], [2.751, 11.196, 7.533], [6.647, 2.815, 7.973], [10.504, 11.104, 1.875], [8.712, 0.328, 8.702], [7.956, 0.294, 4.883], [0.313, 8.985, 2.375], [2.149, 8.988, 4.088], [0.903, 1.453, 10.554], [2.142, 2.012, 8.593], [5.113, 9.65, 10.12], [8.051, 0.055, 1.275], [4.156, 7.493, 10.603], [1.419, 6.729, 3.835], [6.721, 1.455, 2.771], [6.686, 0.293, 7.235], [6.602, 6.959, 11.05], [8.839, 7.73, 9.762], [3.926, 5.332, 9.605], [5.145, 8.248, 1.245], [5.841, 5.157, 4.804], [3.562, 10.099, 0.59], [3.496, 7.073, 7.926], [5.65, 0.059, 0.601], [10.464, 3.053, 11.224], [4.166, 9.67, 2.936], [0.165, 5.138, 0.076], [1.095, 6.331, 6.441], [9.268, 3.309, 4.848], [5.821, 7.163, 6.258], [0.587, 10.712, 6.613], [10.51, 1.299, 5.603], [3.112, 3.251, 2.127], [6.994, 9.404, 0.259], [7.857, 5.772, 8.846], [2.277, 6.218, 11.251], [5.518, 0.256, 4.944]], "Ta": [[9.268, 1.455, 3.18], [10.115, 4.016, 2.122], [5.279, 4.698, 7.221], [7.574, 7.489, 1.992], [3.392, 6.578, 5.526], [10.978, 1.345, 8.256], [6.306, 4.348, 10.124], [1.297, 6.045, 8.963], [0.943, 10.387, 0.205], [6.686, 1.26, 9.956], [0.616, 1.873, 1.698], [9.481, 10.11, 6.405], [3.125, 11.045, 5.089], [5.011, 2.594, 0.608], [0.09, 7.576, 10.912], [10.04, 6.941, 7.396], [2.655, 4.168, 7.439], [5.82, 7.183, 8.776], [8.897, 3.303, 9.345], [3.863, 3.35, 4.925], [8.001, 4.947, 6.511], [11.234, 8.288, 5.079], [10.278, 6.904, 2.453], [5.388, 7.225, 3.53], [6.802, 9.539, 5.828], [10.387, 9.684, 9.224], [10.927, 3.935, 6.996], [9.708, 0.71, 10.946], [8.849, 5.668, 0.087], [8.586, 1.952, 6.845], [6.533, 10.096, 2.89], [4.338, 0.917, 2.75], [4.618, 9.679, 7.668], [2.547, 8.062, 1.652], [4.377, 5.608, 0.964], [9.421, 9.165, 0.56], [8.347, 7.347, 4.846], [2.432, 3.517, 10.816], [7.888, 2.749, 0.81], [6.55, 2.585, 5.09], [2.442, 8.876, 9.598], [0.295, 11.053, 4.115], [1.409, 4.986, 2.169], [1.521, 1.877, 6.056], [9.186, 9.619, 3.511], [3.616, 0.454, 9.965], [10.538, 5.456, 4.779], [4.453, 1.641, 7.171], [7.882, 4.871, 3.381], [7.362, 9.714, 9.053]]}}, "run_times": ["tight r²SCAN relaxation in our DFT code, 6 runs (98 to 102 atoms): 51 to 148 s each on 16 vCPUs (AMD EPYC).", "r²SCAN relaxations in our DFT code at a strain of each sign, 31 runs (98 to 102 atoms): 93 to 275 s each on 16 vCPUs (AMD EPYC, Intel Xeon)."]}